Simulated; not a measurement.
{"formula": "CaLa3Ir2", "space_group": "Ibam", "property": "electric field gradients and quadrupole couplings", "method": {"name": "r²SCAN", "program": "our DFT code", "known_error": "These runs use's own PAW data, which differ from the ground state's."}, "notes": ["The gradients are for atoms at rest. Vzz is the tensor's principal value of largest size. A coupling is the size of eQVzz/h, for the isotope's tabulated quadrupole moment Q (Stone, IAEA, INDC(NDS)-0833, 2021). A site's number counts its element's sites in the structure's order.", "Spin–orbit coupling is left out, which can move the gradients at and beside Ir. In our tests it moved some heavy elements' by next to nothing, and Bi's in Bi₂Se₃ by over half."], "caution": "Some of these results are doubtful; see the notes after them.", "values": {"sites": {"Ca": {"Vzz_1e21_V_per_m2": -5.74, "asymmetry": 0.01, "isotope": "43Ca", "quadrupole_coupling_size_MHz": 5.66, "highest_NQR_line_MHz": 1.21}, "La1": {"Vzz_1e21_V_per_m2": 4.67, "asymmetry": 0.64, "isotope": "139La", "quadrupole_coupling_size_MHz": 23.2, "highest_NQR_line_MHz": 4.76}, "La2": {"Vzz_1e21_V_per_m2": 2.95, "asymmetry": 0.7, "isotope": "139La", "quadrupole_coupling_size_MHz": 14.7, "highest_NQR_line_MHz": 2.99}, "Ir": {"Vzz_1e21_V_per_m2": 8.58, "asymmetry": 0.47, "Vzz_axis": "at 83° to its shortest bond (to Ca)", "isotope": "191Ir", "quadrupole_coupling_size_MHz": 169, "highest_NQR_line_MHz": 87.7}}}, "structure": {"cell": {"a": 7.022, "b": 13.975, "c": 7.34}, "sites": [["Ca", "4c", 0, 0, 0], ["La", "4b", 0.5, 0, 0.25], ["La", "8g", 0, 0.235, 0.25], ["Ir", "8j", 0.2093, 0.3605, 0]], "relaxed_in": "r²SCAN", "starting_structure": "a calculated one from the Alexandria database"}, "ground_state": {"method": "r²SCAN", "program": "our DFT code", "energy_above_hull_meV_per_atom": 7, "magnetic_order": "none"}, "repeats": [{"of": "a calculation of field gradients", "report": ["Electric field gradients at Ir, by VASP in r²SCAN, for the crystal at rest. Vzz is the tensor's principal value of largest size, in 10²¹ V/m², and η its asymmetry. C_Q is the size of eQVzz/h, for ¹⁹¹Ir, which has spin 3/2 and Q = +816 mb. Every atom is held where it was in our DFT code's calculation of the field gradients.", "Ir: Vzz = +8.78 at 82° to its shortest bond (to Ca) and η = 0.58, so ¹⁹¹Ir has C_Q = 173 MHz and its NQR line at 91.3 MHz.", "Vzz at other sites: Ca −5.58, La1 +4.66, La2 +2.97.", "Spin–orbit coupling is left out, which can move the gradients at and beside Ir.", "The number of sites follows from the structure, which the repeat holds, so it isn't checked.", "In our repeats of about 150 crystals, VASP's gradients of over 10²¹ V/m² at Os to Hg differed in size from those of our DFT code by a median 19%, and were the larger four times in five."]}], "notes_on_the_results": {"notes": ["By Löwdin's projections in our DFT code, Ir's d orbitals hold 8.16 electrons, and dxy + dx²−y² − (dxz + dyz)/2 − dz² is +0.02, with z along the axis of Vzz. These counts move charge from anions to cations, so they compare only between sites with like neighbours, and to about 0.03 electron. A positive imbalance makes Vzz more positive, but uneven p orbitals, which aren't counted, often outweigh it.", "The gradient at Ir is less sure than the known error says.", "At Ca, La1 and La2, a coarser mesh of k-points may change the gradient by up to a quarter, or by 0.04 × 10²¹ V/m² where it is small."]}, "run_times": {"this_property": ["Our DFT code, r²SCAN single point with electric field gradients (12 atoms, 600 k-points): 2.5 min on 4 vCPUs (Intel Xeon).", "Our DFT code, r²SCAN single point with electric field gradients on a coarser k-mesh as a check (12 atoms, 245 k-points): 56 s on 4 vCPUs (Intel Xeon).", "Our DFT code, r²SCAN single point (12 atoms, 245 k-points): 18 s on 16 vCPUs (AMD EPYC).", "Together these used 19 vCPU-minutes."]}}